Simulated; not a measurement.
{"formula": "Gd3Ru", "space_group": "Pnma", "property": "relaxed structure and formation energy", "method": {"name": "r²SCAN", "program": "dft", "known_error": "On alloys and other crystals with few anions or none in our tests, it missed measured formation enthalpies by 0.05 eV per atom and volumes by 1.5% on average. Its competing phases and elements may have used any of our builds. Put on one zero, their energies agreed within 0.13 meV per atom in nine of ten, but about one magnetic run in fifty ended in another state."}, "notes": ["A learned potential took the relaxation's first steps, and DFT finished it. No distortion of lower symmetry was looked for, except any that an order of spins or orbitals brings, so the crystal may be unstable against one.", "The hull is built from a list of measured and predicted phases of these elements, in the same method. Most of those were relaxed by a learned potential and then loosely by DFT, which in a few left the potential's cell as it was.", "In our tests the cohesive energies of 22 transition metals missed by 0.4 eV per atom on average, and a compound carries its elements' errors in proportion.", "The states at the Fermi level are averaged over about 0.1 eV.", "A label such as Gd1 counts that element's sites, in the structure's order.", "The formation energy is relative to ferromagnetic hcp Gd and hcp Ru.", "Our list of phases has no other structure of this formula, so none was compared.", "r²SCAN can give a metal moments that are too large, or that the real one lacks, and can choose the wrong order."], "caution": "Some of these results are doubtful; see the notes after them.", "structure": {"cell": {"a": 7.227, "b": 9.575, "c": 6.329}, "sites": [["Gd", "4c", 0.0453, 0.25, 0.1429], ["Gd", "8d", 0.1716, 0.0671, 0.6701], ["Ru", "4c", 0.3801, 0.25, 0.9461]], "relaxed_in": "r²SCAN", "before_relaxation": {"source": "a calculated one from the Open Quantum Materials Database", "space_group": "Pnma", "cell": {"a": 7.33, "b": 9.337, "c": 6.357}, "sites": [["Gd", "4c", 0.0416, 0.25, 0.1381], ["Gd", "8d", 0.1769, 0.0655, 0.6688], ["Ru", "4c", 0.3851, 0.25, 0.9558]]}}, "values": {"formation_energy_eV_per_atom": -0.232, "energy_above_hull_meV_per_atom": 0, "cohesive_energy_eV_per_atom": 4.82, "band_gap_eV": 0.0, "states_at_fermi_level_per_eV_per_atom": 0.78, "unenhanced_sommerfeld_coefficient_mJ_per_K2_per_mol_of_atoms": 1.83, "density_g_per_cm3": 8.69, "volume_Å3_per_atom": 27.37, "magnetic_order": "ferromagnetic", "kind_of_order_is_decided_in_this_method": false, "net_moment_μB_per_formula_unit": 22.68, "dimensions_of_bonding": 3, "is_polar": false, "nearest_neighbours_Å": {"Gd–Ru": 2.72}, "neighbours": {"Gd1": "2 Ru at 2.72 and 2.86 Å (142° apart) and 12 Gd at 3.58 to 3.88 Å", "Gd2": "3 Ru (1 at 2.84, 1 at 2.90 and 1 at 3.37 Å, the nearest two 100° apart) and 11 Gd at 3.50 to 3.88 Å", "Ru": "8 Gd (6 at 2.72 to 2.90 and 2 at 3.37 Å)"}, "lowest_mixture_of_other_formulas": [{"formula": "Gd5Ru2", "space_group": "C2/c", "share_of_atoms": 0.875, "formation_energy_eV_per_atom": -0.264, "structure_is_by_analogy": true}, {"formula": "Gd", "share_of_atoms": 0.125}], "energy_above_that_mixture_meV_per_atom": -1}, "notes_on_the_results": {"notes": ["The relaxed crystal is itself among the listed phases, one built by analogy with a form of Tb₃Ru.", "The magnetic order is undecided, since the lowest states are too close to rank with confidence."]}, "run_times": {"relaxation_and_ground_state": ["r²SCAN single point (16 atoms, 24 k-points, spin-polarised): 92 s on 4 vCPUs (AMD EPYC).", "r²SCAN single point (16 atoms, 72 k-points, spin-polarised, light settings): 39 s on 16 vCPUs (AMD EPYC).", "r²SCAN relaxation, 4 runs (16 atoms, 96 k-points, spin-polarised): from 49 s (5 steps) to 1.8 min (7 steps) on 16 vCPUs (AMD EPYC), summing to 5.0 min.", "r²SCAN single point, 21 runs (spin-polarised): from 15 s (16 atoms, 72 k-points, light settings) to 87 s (16 atoms, 200 k-points) on 16 vCPUs, summing to 11 min.", "r²SCAN single point (16 atoms, 24 k-points, spin-polarised): 44 s on 4 vCPUs (AMD EPYC).", "r²SCAN single point with band energies (16 atoms, 200 k-points, bands at 116 k-points, spin-polarised): 82 s on 16 vCPUs (AMD EPYC).", "Together these used 5.1 vCPU-hours."]}}